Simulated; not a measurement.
{"formula": "Cu2MgSiS4", "space_group": "Pmn2_1", "property": "point defect", "of": {"defect": "interstitial H"}, "method": {"name": "HSE06 supercell at one k-point, with the atoms held where r²SCAN left them after a search in PBEsol, and corrected for its size", "program": "VASP 6.6.1, with our DFT code for the band gap and the permittivities, and pydefect 0.10.1 for the correction", "known_error": "Hydrogen's levels were 0.09 eV from measured ones on average in eight semiconductors, though in wide gaps it came out deep where a shallow state is also seen."}, "notes": ["Charges from +1 to −1 were calculated, in a supercell of 64 atoms whose images lie 11.7 Å apart. There, at one mean-value k-point, away from Γ, VASP relaxed twelve defect structures with PBEsol, and then, with r²SCAN, the best at each charge that the defect held. A relaxation stops, often at its first step in the second functional, once it is predicted to gain under 4 meV more in the first or 8 meV in the second, and that gain is counted. One that runs out of steps may have up to 50 meV left. The size correction (after Kumagai and Oba) uses a static permittivity of 7.8 to 8.3 by axis.", "Only its likeliest places were calculated, so a lower one may have been missed. Only the nearest neighbours are listed, so longer bonds may be left out.", "The remaining notes are on the crystal's structure and ground state.", "r²SCAN puts Cu's and Ag's filled d levels too high, so such a compound's gap is typically 0.6 to 1.1 eV too narrow, and can close."], "caution": "Some of these results are doubtful; see the notes after them.", "values": {"host_band_gap_eV": 3.06, "stable_charges": [1, -1], "transition_levels": [{"charges": "+1/-1", "above_valence_band_eV": 1.24, "below_conduction_band_eV": 1.83}]}, "structure": {"cell": {"a": 7.543, "b": 6.406, "c": 6.17}, "sites": [["Cu", "4b", 0.2479, 0.1766, 0], ["Mg", "2a", 0, 0.3439, 0.4897], ["Si", "2a", 0, 0.678, 0.9919], ["S", "2a", 0, 0.3587, 0.889], ["S", "2a", 0, 0.6953, 0.3389], ["S", "4b", 0.2284, 0.8379, 0.8691]], "relaxed_in": "r²SCAN", "starting_structure": "a measured one from the Crystallography Open Database"}, "ground_state": {"method": "r²SCAN", "program": "our DFT code", "energy_above_hull_meV_per_atom": 2, "magnetic_order": "none"}, "notes_on_the_results": {"notes": ["VASP then ran HSE06 on four of the defect's structures and on the perfect cell, with the atoms held. Those are the states that were stable in r²SCAN or might become so, and the hybrid hasn't tested any other charge. The valence-band top is the perfect cell's highest level, moved by r²SCAN's step from its k-point to the true top, and the gap of 3.1 eV is HSE06's by our DFT code.", "As the Fermi level rises through the gap, the defect's charge goes from +1 to −1. (+1/−1) lies 1.24 eV above the valence-band top and 1.83 eV below the conduction-band bottom. It takes more than one electron at once (negative U), and there the charge 0 lies 0.23 eV higher.", "Counting from the valence-band top, the study from r²SCAN's energies, in the same gap, has (+1/−1) at 1.25 eV.", "At a charge of +1, it has 1 S at 1.39 Å, and one Cu atom has moved 0.7 Å away from it. At a charge of −1, it has 1 Si at 1.53 Å and 1 Mg at 2.06 Å.", "HSE06 often makes so wide a gap too narrow, by a few tenths of an eV or, in the widest, by over 2 eV, so levels may lie further from one edge or both than is given, and one just inside the true gap may be missed."]}, "run_times": {"this_property": ["Our DFT code, r²SCAN single point (16 atoms, 36 k-points): 9 s on 4 vCPUs (AMD EPYC).", "Our DFT code, HSE06 single point with band energies (16 atoms, 36 k-points, bands at 3 k-points): 84 s on 16 vCPUs (AMD EPYC).", "Our DFT code, r²SCAN single point with band energies (16 atoms, 64 k-points, bands at 4 k-points): 11 s on 4 vCPUs (AMD EPYC).", "Our DFT code, r²SCAN DFPT Γ-point phonons, permittivity and Born charges with their ground state (16 atoms, 54 k-points, further k-points of its own for the field's response): 63 s on 16 vCPUs (AMD EPYC).", "pydefect, finite-size charge corrections, 21 runs: 2 to 3 s each on 4 vCPUs, summing to 51 s.", "Its runs, timed or not, include those on the perfect crystal, and the semilocal search for the defect's structures."]}}